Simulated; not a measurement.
{"material": "amorphous Hf₅₁Sr₃₃La₁₆ oxide", "family": "amorphous high-κ oxides", "design": {"base": "Hf", "second": "Sr", "second_percent": 33, "third": "La", "third_percent": 16, "fourth": null, "fourth_percent": 0, "nitrogen": 0}, "nominal_atomic_percent": {"Hf": 19.69, "La": 6.18, "O": 61.39, "Sr": 12.74}, "method": "One cell of this glass, which learned potentials quenched from the melt and DFT then relaxed. One cell's values scatter about the glass's. Springs kept the hot anions from pairing. So fast a quench leaves more disorder than a real glass has, and the composition may really crystallise or unmix. VASP then calculated the cells in r²SCAN+rVV10 at one k-point, without spin. A cell counts as relaxed if no force is over 0.15 eV/Å. A learned potential proposes how the ions follow a strain or a field, and directions in which it slides are pinned. That can leave one cell's modulus a fifth too high. The moduli are Voigt's averages, an upper bound. Neighbours are counted within 1.32 times the cation's usual distance to its three nearest anions, and their means are over the cations. The mean bond length averages each kind of bond's median. The formation energy is from the elements' crystals and molecules, whose runs had their own cutoff and k-meshes, with no correction. The electrons' responses are plain r²SCAN's. The spectrum is of independent electrons on a finer mesh, with the empty bands raised by HSE06's shift. Tauc's line is fitted where α is 30,000 to 200,000 per cm, and no gap is given where it ends well below the cells' lowest transitions. The index is at 633 nm, from ε∞ in a finite field, with that spectrum's dispersion.", "check_against_measurements": {"summary": "Against measurements on dense films and bulk glasses of oxides and oxynitrides, this method's mean error, and its root-mean-square error in a change, were: density 1% low and 5% (45 cases); Young's modulus 18% low and 21% (29 cases); index 1% high and 3% (34 cases); dielectric constant κ 3% low and 37% (76 cases); Tauc gap 13% low and 23% (31 cases, and 1 with no value). Over amorphous materials of all sorts, they were 1% high and 2% for 50 bond lengths, and 1% high and 13% for 53 coordination numbers. No formation energy or thermal conductivity was compared.", "properties": {"density": {"bar": "met", "least_change_taken_as_resolved": "12%"}, "Young's modulus": {"bar": "missed, with an error in a change of 21% (23% among films), against a bar of 11% and 64% for predicting no change", "least_change_taken_as_resolved": "26%"}, "refractive index": {"bar": "missed, with an error in a change of 4.1% among films, against a bar of 3.5% and 19% for predicting no change", "least_change_taken_as_resolved": "7%"}, "dielectric constant κ": {"bar": "missed, with an error in a change of 37% (45% among films), against a bar of 15% and 90% for predicting no change", "least_change_taken_as_resolved": "57%"}, "Tauc gap": {"bar": "missed, with an error in a change of 23%, against a bar of 9% and 39% for predicting no change", "least_change_taken_as_resolved": "26%"}, "mean bond length": {"bar": "missed, with an error in a change of 2.7% among films, against a bar of 2% and 22% for predicting no change", "least_change_taken_as_resolved": "4%"}, "mean coordination number": {"bar": "missed, with an error in a change of 13% (15% among films), against a bar of 10% and 69% for predicting no change", "least_change_taken_as_resolved": "17%"}}}, "atoms_in_the_cell": {"Hf": 20, "La": 6, "O": 62, "Sr": 13}, "density_g_per_cm3": 7.138, "youngs_modulus_gpa": 84.191, "mean_coordination": 6.231, "mean_bond_length_angstrom": 2.312, "formation_energy_ev_per_atom": -3.61, "static_dielectric_constant": 18.385, "refractive_index": 1.96, "tauc_gap_ev": 5.419, "bulk_modulus_gpa": 83.097, "shear_modulus_gpa": 31.624, "electronic_dielectric_constant": 3.736, "hse06_gap_between_levels_at_gamma_ev": 4.962, "failures": [], "structure_from_the_learned_potential": {"cubic_cell_side_angstrom": 11.543, "positions_angstrom": {"Hf": [[10.445, 1.584, 2.474], [3.099, 0.095, 8.699], [6.715, 7.386, 4.712], [9.596, 7.253, 3.506], [4.158, 3.711, 10.017], [0.935, 0.796, 5.49], [11.031, 4.035, 4.511], [1.583, 7.031, 4.024], [10.392, 7.634, 9.594], [4.564, 1.882, 1.152], [1.531, 5.601, 9.404], [4.639, 2.105, 4.741], [6.036, 10.722, 6.417], [8.757, 1.167, 5.274], [3.914, 8.546, 9.924], [7.011, 3.31, 11.334], [1.297, 2.331, 10.124], [10.324, 6.748, 6.656], [4.895, 9.727, 0.92], [9.896, 1.505, 11.017]], "La": [[6.54, 11.54, 9.853], [3.434, 9.881, 4.088], [10.074, 3.478, 8.088], [1.136, 7.901, 0.673], [4.75, 6.301, 1.79], [1.224, 9.126, 7.097]], "O": [[3.363, 5.058, 8.556], [10.474, 0.136, 5.819], [6.548, 6.205, 6.334], [0.562, 6.68, 7.814], [10.013, 4.894, 6.065], [8.826, 11.506, 10.343], [10.966, 1.591, 9.275], [9.112, 2.495, 1.155], [1.595, 0.129, 7.386], [0.142, 2.688, 5.889], [4.969, 0.263, 7.779], [11.495, 3.398, 2.658], [2.741, 1.996, 0.336], [9.189, 0.231, 3.285], [1.583, 8.794, 2.931], [2.249, 4.285, 10.791], [4.735, 4.144, 0.451], [1.731, 0.327, 10.132], [6.722, 10.454, 0.635], [7.615, 11.07, 5.323], [3.138, 2.251, 8.953], [5.371, 1.99, 10.677], [3.037, 9.538, 8.35], [10.542, 8.138, 2.032], [2.423, 6.255, 2.301], [5.146, 7.844, 0.02], [9.48, 2.671, 4.106], [1.402, 10.317, 5.197], [8.605, 2.943, 10.14], [2.727, 1.655, 5.248], [7.838, 8.025, 3.107], [11.272, 7.588, 4.853], [4.158, 2.784, 2.922], [5.642, 8.841, 5.72], [5.316, 7.695, 8.825], [4.952, 0.015, 4.826], [8.722, 7.486, 5.49], [10.367, 8.679, 7.763], [0.008, 2.752, 0.031], [11.398, 6.14, 10.631], [2.914, 9.311, 0.343], [2.748, 7.785, 5.396], [4.876, 8.698, 2.665], [9.323, 6.183, 8.317], [7.317, 10.371, 7.963], [8.616, 8.057, 10.255], [10.712, 0.232, 0.922], [0.547, 0.686, 3.403], [0.742, 3.823, 8.682], [6.09, 4.289, 9.582], [5.968, 5.922, 3.609], [8.577, 1.998, 7.095], [4.268, 11.502, 1.848], [2.4, 7.262, 10.162], [6.555, 2.156, 1.461], [7.548, 4.981, 0.672], [1.186, 5.146, 4.685], [4.549, 10.485, 10.329], [9.676, 5.348, 3.218], [11.271, 9.002, 10.703], [4.608, 3.603, 6.006], [6.766, 2.154, 4.738]], "Sr": [[6.843, 11.501, 2.94], [6.823, 6.511, 10.45], [10.146, 4.679, 0.799], [7.554, 8.018, 7.8], [6.694, 3.816, 7.009], [9.163, 9.718, 0.49], [2.066, 3.839, 1.771], [9.779, 11.152, 8.129], [7.511, 3.866, 3.08], [4.305, 6.603, 6.938], [10.986, 10.076, 3.781], [1.676, 11.403, 0.914], [2.326, 3.567, 6.748]]}}, "structure_relaxed_by_dft": {"cubic_cell_side_angstrom": 11.498, "positions_angstrom": {"Hf": [[10.416, 1.616, 2.468], [3.091, 0.056, 8.688], [6.639, 7.485, 4.58], [9.543, 7.258, 3.502], [4.137, 3.676, 9.937], [0.936, 0.814, 5.495], [10.954, 4.044, 4.517], [1.563, 7.013, 3.989], [10.361, 7.608, 9.554], [4.537, 1.812, 1.139], [1.506, 5.554, 9.373], [4.63, 2.139, 4.736], [6.0, 10.725, 6.398], [8.727, 1.141, 5.263], [3.901, 8.497, 9.894], [6.957, 3.282, 11.301], [1.288, 2.29, 10.093], [10.234, 6.731, 6.629], [4.913, 9.607, 0.957], [9.848, 1.515, 10.993]], "La": [[6.525, 11.47, 9.828], [3.458, 9.846, 4.09], [10.017, 3.464, 8.076], [1.149, 7.814, 0.662], [4.762, 6.164, 1.733], [1.192, 9.107, 7.038]], "O": [[3.337, 5.035, 8.515], [10.451, 0.106, 5.801], [6.475, 6.293, 6.211], [0.513, 6.636, 7.803], [9.878, 4.877, 6.044], [8.794, 11.457, 10.338], [10.929, 1.565, 9.268], [9.056, 2.522, 1.167], [1.56, 0.09, 7.377], [0.121, 2.694, 5.888], [4.935, 0.291, 7.765], [11.418, 3.455, 2.65], [2.708, 1.926, 0.354], [9.162, 0.245, 3.276], [1.589, 8.767, 2.9], [2.25, 4.232, 10.75], [4.733, 4.066, 0.427], [1.717, 0.278, 10.11], [6.702, 10.385, 0.625], [7.588, 11.003, 5.287], [3.106, 2.208, 8.914], [5.34, 1.945, 10.634], [3.031, 9.452, 8.292], [10.548, 8.031, 2.001], [2.405, 6.195, 2.286], [5.163, 7.754, 0.024], [9.448, 2.657, 4.108], [1.421, 10.305, 5.143], [8.571, 2.944, 10.105], [2.73, 1.683, 5.268], [7.872, 8.22, 3.085], [11.207, 7.58, 4.832], [4.156, 2.763, 2.898], [5.551, 8.88, 5.704], [5.326, 7.666, 8.8], [4.942, 0.063, 4.809], [8.653, 7.488, 5.444], [10.292, 8.637, 7.712], [0.003, 2.746, 0.062], [11.345, 6.106, 10.607], [2.954, 9.202, 0.354], [2.733, 7.763, 5.35], [4.987, 8.613, 2.74], [9.234, 6.156, 8.299], [7.305, 10.367, 7.925], [8.596, 8.057, 10.229], [10.673, 0.237, 0.941], [0.556, 0.745, 3.411], [0.732, 3.785, 8.649], [6.072, 4.248, 9.523], [6.076, 5.922, 3.501], [8.567, 1.952, 7.099], [4.249, 11.384, 1.867], [2.412, 7.194, 10.122], [6.528, 2.094, 1.459], [7.453, 4.973, 0.686], [1.158, 5.147, 4.724], [4.511, 10.435, 10.297], [9.59, 5.342, 3.228], [11.262, 8.975, 10.643], [4.609, 3.671, 5.969], [6.759, 2.158, 4.765]], "Sr": [[6.835, 11.404, 2.93], [6.852, 6.463, 10.347], [10.081, 4.709, 0.809], [7.506, 8.033, 7.722], [6.734, 3.918, 6.897], [9.123, 9.66, 0.521], [2.037, 3.775, 1.765], [9.771, 11.112, 8.124], [7.496, 3.826, 3.063], [4.272, 6.623, 6.909], [10.958, 10.068, 3.74], [1.664, 11.28, 0.917], [2.3, 3.63, 6.683]]}}, "run_times": ["melt and quench on the learned potential PET-MAD-S 1.6 (with VASP's single points, to correct its pressure), 6 runs (96 to 101 atoms): 7,410 to 14,686 s each on 4 vCPUs (AMD EPYC).", "r²SCAN+rVV10 relaxation in VASP, 6 runs (96 to 101 atoms): 709 to 7,713 s each on 16 vCPUs (AMD EPYC).", "r²SCAN response to a field in VASP, 4 runs (96 to 101 atoms): 2,326 to 5,450 s each on 16 vCPUs (AMD EPYC).", "r²SCAN+rVV10 force constants in VASP, 4 runs (96 to 101 atoms): 725 to 1,632 s each on 16 vCPUs (AMD EPYC).", "r²SCAN+rVV10 elastic constants in VASP, 5 runs (96 to 101 atoms): 1,540 to 2,509 s each on 16 vCPUs (AMD EPYC, Intel Xeon).", "HSE06 levels in VASP, 4 runs (96 to 101 atoms): 330 to 546 s each on 16 vCPUs (AMD EPYC, Intel Xeon).", "r²SCAN optical spectrum in VASP, 4 runs (96 to 101 atoms): 794 to 1,501 s each on 16 vCPUs (AMD EPYC, Intel Xeon).", "r²SCAN+rVV10 elastic constants in VASP, with no result: 2,000 s on 16 vCPUs (AMD EPYC)."]}